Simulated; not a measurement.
{"formula": "SrCa8Ir2", "space_group": "C2/m", "property": "plasma frequency and Fermi velocity", "method": {"name": "r²SCAN", "program": "The DFT code and BoltzTraP2 26.3.1", "known_error": "In our tests on 28 metals, its plasma frequencies missed the measured ones by 13% in the median and were mostly too high, most of all in the magnets Fe and FeSn, at 1.7 and 2.6 times the measured."}, "notes": ["BoltzTraP2 interpolated the bands from 1326 irreducible k-points. The sums over the Fermi surface are at 300 K, without spin–orbit coupling. The plasma frequency is Drude's, unscreened. All electrons are taken to have one mean free path λ, which isn't calculated. Correlations that make electrons heavier are left out."], "structure": {"cell": {"a": 21.853, "b": 4.174, "c": 9.262, "beta": 115.24}, "sites": [["Sr", "2a", 0, 0, 0], ["Ca", "4i", 0.1184, 0, 0.4941], ["Ca", "4i", 0.1862, 0, 0.9363], ["Ca", "4i", 0.2894, 0, 0.7092], ["Ca", "4i", 0.4464, 0, 0.2897], ["Ir", "4i", 0.3061, 0, 0.2759]], "relaxed_in": "r²SCAN", "starting_structure": "a calculated one from the Alexandria database"}, "values": {"plasma_frequency_eV": 2.36, "rms_fermi_velocity_1e5_m_per_s": 3.37, "resistivity_times_mean_free_path_1e-16_ohm_m2": 32.4, "lowest_plasma_frequency_eV": 2.27, "highest_plasma_frequency_eV": 2.4, "resistivity_times_mean_free_path_along_best_axis_1e-16_ohm_m2": 30.6, "resistivity_times_mean_free_path_along_worst_axis_1e-16_ohm_m2": 34.5}, "ground_state": {"method": "r²SCAN", "program": "dft", "energy_above_hull_meV_per_atom": 53, "magnetic_order": "none"}, "notes_on_the_results": {"notes": ["The plasma frequency is 2.27 eV at 3° from a and 2.40 across that direction, with a root mean square of 2.36. On their own k-mesh, these sums have 0.65 states per eV and atom at the Fermi level.", "The resistivity times λ is 30.6 × 10⁻¹⁶ Ω m² along b, 32.3 at 12° from c and 34.5 at 12° from the normal to the bc plane, with a harmonic mean of 32.4."]}, "run_times": {"this_property": ["r²SCAN single point with band energies, 7 runs (11 atoms, 120 k-points): from 14 s (bands at 64 k-points) to 61 s (bands at 1,326 k-points) on 16 vCPUs (AMD EPYC), summing to 3.3 min.", "BoltzTraP2, band interpolation and Boltzmann transport, 4 runs (11 atoms, 7 bands): from 6 s (64 irreducible k-points) to 14 s (1,326 irreducible k-points) on 4 vCPUs (AMD EPYC), summing to 33 s.", "Together these used 54 vCPU-minutes."]}}